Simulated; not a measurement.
{"formula": "MgSeF6", "space_group": "P2_1/c", "property": "elastic stiffness", "method": {"name": "r²SCAN, from the stresses under strains of about 1% with the atoms relaxed, at 0 K", "program": "dft", "known_error": "In our tests of r²SCAN on semiconductors and insulators without moments, the bulk modulus was typically 6% from the measured one (167 crystals), and the shear modulus 4%, mostly too high (57)."}, "notes": ["The constants are the independent ones, in Voigt's notation, with x along a and y in the plane of a and b.", "The first three moduli are a polycrystal's, as Hill's means of Reuss's and Voigt's bounds, and they give the sound speeds and the Debye temperature. The hydrostatic bulk modulus is a single crystal's, in the limit of zero pressure. The minimum conductivity is Cahill's estimate of what vibrations alone would carry in the same solid fully disordered, at high temperature, and isn't the crystal's.", "An elastically stable crystal can still have unstable vibrations.", "The remaining notes are on the crystal's structure and ground state.", "The gap of a halide in r²SCAN is typically 25 to 35% too narrow, by our tests."], "caution": "Some of these results are doubtful; see the notes after them.", "values": {"bulk_modulus_GPa": 26.4, "shear_modulus_GPa": 29.5, "young_modulus_GPa": 64.5, "poisson_ratio": 0.09, "elastically_stable": true, "elastic_constants_GPa": {"C11": 50.2, "C12": 24.2, "C13": -17.2, "C22": 71.2, "C23": -1.4, "C33": 115, "C44": 16.2, "C55": 18.9, "C66": 62.3, "C15": -0.2, "C25": -0.2, "C35": 1.4, "C46": -0.1}, "density_g_per_cm3": 3.41, "hydrostatic_bulk_modulus_GPa": 25.3, "bulk_modulus_bounds_GPa": [25.3, 27.5], "shear_modulus_bounds_GPa": [24.1, 34.9], "universal_anisotropy_index": 2.3, "bulk_over_shear_modulus": 0.9, "young_moduli_along_x_y_z_GPa": [39.5, 59.1, 108], "linear_compressibilities_along_x_y_z_per_TPa": [20.4, 7.33, 11.8], "longitudinal_sound_speed_km_per_s": 4.39, "transverse_sound_speed_km_per_s": 2.94, "mean_sound_speed_km_per_s": 3.21, "debye_temperature_K": 405, "minimum_lattice_thermal_conductivity_W_per_m_K": 1.0}, "structure": {"cell": {"a": 5.186, "b": 5.427, "c": 9.134, "beta": 124.51}, "sites": [["Mg", "2a", 0, 0, 0], ["Se", "2d", 0.5, 0, 0.5], ["F", "4e", 0.1425, 0.1945, 0.4463], ["F", "4e", 0.2575, 0.7012, 0.4465], ["F", "4e", 0.3622, 0.0225, 0.2536]], "relaxed_in": "r²SCAN", "starting_structure": "a calculated one from the Alexandria database"}, "ground_state": {"method": "r²SCAN", "program": "dft", "energy_above_hull_meV_per_atom": 129, "magnetic_order": "none"}, "notes_on_the_results": {"notes": ["The crystal is so anisotropic that its polycrystal's shear modulus, and what follows from that, is only a rough guide."]}, "run_times": {"this_property": ["r²SCAN relaxation in a fixed cell for the elastic constants, 9 runs (16 atoms, 96 k-points): from 6 s (1 step) to 17 s (4 steps) on 16 vCPUs (AMD EPYC), summing to 96 s."]}}